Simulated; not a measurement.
{"formula": "Na3BiO4", "space_group": "P2/c", "property": "relaxed structure and formation energy", "method": {"name": "r²SCAN", "program": "dft", "known_error": "On oxides and halides in our tests, it missed measured formation enthalpies by 0.07 eV per atom and volumes by 1% on average. Its competing phases and elements may have used one too. Put on one zero, their energies agreed within 0.13 meV per atom in nine of ten, but about one magnetic run in fifty ended in another state."}, "notes": ["A learned potential took the relaxation's first steps, and DFT finished it. No distortion of lower symmetry was looked for, except any that an order of spins or orbitals brings, so the crystal may be unstable against one.", "The values with spin–orbit coupling rest on a further run, with no atom moved. All the others leave it out. In our tests on four compounds of Pb, formation energies lay 0.12 eV per atom below measured enthalpies on average without the coupling, and 0.03 below with it.", "The hull is built from a list of measured and predicted phases of these elements, in the same method. Most of those were relaxed by a learned potential and then loosely by DFT, which in a few left the potential's cell as it was.", "Without spin–orbit coupling, which lowers free atoms of Tl, Pb, Bi and Po, the cohesive energy is too high.", "A label such as Na1 counts that element's sites, in the structure's order.", "The formation energy is relative to bcc Na, rhombohedral Bi and O₂ molecules.", "The gap in r²SCAN is typically 20 to 30% too narrow, by our tests."], "structure": {"cell": {"a": 5.839, "b": 6.676, "c": 5.652, "beta": 109.81}, "sites": [["Na", "2e", 0, 0.1023, 0.25], ["Na", "2e", 0, 0.6292, 0.25], ["Na", "2f", 0.5, 0.8816, 0.25], ["Bi", "2f", 0.5, 0.363, 0.25], ["O", "4g", 0.2646, 0.1538, 0.0315], ["O", "4g", 0.2913, 0.3989, 0.5012]], "relaxed_in": "r²SCAN", "before_relaxation": {"source": "a measured one from the Crystallography Open Database", "space_group": "P2/c", "cell": {"a": 5.871, "b": 6.696, "c": 5.659, "beta": 109.8}, "sites": [["Na", "2e", 0, 0.106, 0.25], ["Na", "2e", 0, 0.626, 0.25], ["Na", "2f", 0.5, 0.881, 0.25], ["Bi", "2f", 0.5, 0.364, 0.25], ["O", "4g", 0.268, 0.158, 0.029], ["O", "4g", 0.297, 0.397, 0.5]]}}, "values": {"formation_energy_eV_per_atom": -1.527, "energy_above_hull_meV_per_atom": 0, "cohesive_energy_eV_per_atom": 3.64, "band_gap_eV": 1.66, "gap_is_direct": false, "least_direct_gap_eV": 1.69, "density_g_per_cm3": 5.48, "volume_Å3_per_atom": 12.95, "magnetic_order": "none", "formation_energy_with_spin_orbit_eV_per_atom": -1.471, "band_gap_with_spin_orbit_eV": 1.68, "least_direct_gap_with_spin_orbit_eV": 1.72, "dimensions_of_bonding": 3, "is_polar": false, "nearest_neighbours_Å": {"Bi–O": 2.05, "Na–O": 2.31}, "neighbours": {"Na1": "6 O (2 at 2.31, 2 at 2.48 and 2 at 2.68 Å) [NaO₆ octahedron, uneven bonds, angles 76 to 98°]", "Na2": "6 O (2 at 2.31, 2 at 2.37 and 2 at 2.55 Å) [NaO₆ octahedron, uneven bonds, angles 79 to 102°]", "Na3": "6 O (2 at 2.36, 2 at 2.41 and 2 at 2.44 Å) [NaO₆ octahedron, angles 78 to 102°]", "Bi": "6 O (2 at 2.05, 2 at 2.18 and 2 at 2.20 Å) [BiO₆ octahedron, angles 79 to 95°]", "O1": "1 Bi at 2.05 Å and 5 Na at 2.31 to 2.48 Å", "O2": "2 Bi at 2.18 and 2.20 Å and 4 Na at 2.37 to 2.68 Å"}, "shortest_distances_of_other_pairs_Å": {"Na–Na": 3.14, "Na–Bi": 3.21, "Bi–Bi": 3.37}, "lowest_mixture_of_other_formulas": [{"formula": "Na2BiO3", "space_group": "C2", "share_of_atoms": 0.562, "formation_energy_eV_per_atom": -1.52, "structure_is_from": "our own calculations"}, {"formula": "Na5BiO5", "space_group": "C2/m", "share_of_atoms": 0.344, "formation_energy_eV_per_atom": -1.508, "structure_is_from": "the Materials Project"}, {"formula": "NaO2", "space_group": "Pnnm", "share_of_atoms": 0.094, "formation_energy_eV_per_atom": -0.856, "structure_is_from": "the Materials Project"}], "energy_above_that_mixture_meV_per_atom": -74}, "measured": ["Measured at an unlisted temperature: a = 5.871 Å, b = 6.696 Å, c = 5.659 Å and β = 109.80° (Schwedes and Hoppe, Zeitschrift für anorganische und allgemeine Chemie 393, 136, 1972; COD 1525239). The relaxed volume is 1.0% smaller. In the measured cell, the relaxed fractional coordinates put every atom within 0.04 Å of its measured place.", "Measured: band gap 2.61 eV (monoclinic, powder).", "Measured: formation enthalpy -288 kcal/mol (298 K).", "Measured: formation enthalpy -291 kcal/mol (298 K).", "Measured: formation enthalpy -288 kcal/mol, or -1.56 eV/atom (298 K).", "Measured: volume 13.08 Å³/atom (diffraction)."], "notes_on_the_results": {"notes": ["Through its 6 O, Na1 shares edges with 10 Na and 2 Bi, and corners with 2 Na (Na–O–Na 164°) and 4 Bi. Through its 6 O, Na2 shares edges with 8 Na and 4 Bi, and corners with 4 Na (Na–O–Na 166 to 168°) and 2 Bi. Through its 6 O, Na3 shares edges with 8 Na and 4 Bi, and corners with 6 Na (Na–O–Na 164 to 168°). Through its 6 O, Bi shares edges with 10 Na and 2 Bi, and corners with 6 Na.", "Learned potentials relaxed some other structures of this formula and put them higher, and DFT didn't calculate them, so one may still be lower. The nearest are in space groups Cmmm and P-1, and are estimated to lie about 35 and 115 meV per atom higher.", "The relaxed crystal is itself among the listed phases, one from the Materials Project, and the Materials Project or the COD lists a sample in its space group.", "No moments survive from a start with parallel spins.", "The band gap is indirect, from the zone-boundary point k = (0, 0.5, 0) to Γ. The least direct gap lies at Γ. Here k is in the reciprocal axes of the conventional cell."]}, "run_times": {"relaxation_and_ground_state": ["r²SCAN single point, 2 runs (16 atoms): 10 s (36 k-points) and 13 s (48 k-points, spin-polarised) on 4 vCPUs (AMD EPYC).", "r²SCAN single point (16 atoms, 192 k-points): 8 s on 16 vCPUs (AMD EPYC).", "r²SCAN relaxation (16 atoms, 48 k-points, 7 steps): 8 s on 16 vCPUs (AMD EPYC).", "r²SCAN single point with band energies (16 atoms, 48 k-points, bands at 108 k-points): 9 s on 16 vCPUs (AMD EPYC).", "r²SCAN single point with band energies (16 atoms, 48 k-points, bands at 29 k-points): 11 s on 4 vCPUs (AMD EPYC).", "r²SCAN+SOC single point with band energies (16 atoms, 36 k-points, bands at 14 k-points): 8 s on 16 vCPUs (AMD EPYC).", "Together these used 11 vCPU-minutes."]}}